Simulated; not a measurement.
{"formula": "La6RuRhIn2", "space_group": "R-3", "property": "electric field gradients and quadrupole couplings", "method": {"name": "r²SCAN", "program": "dft", "known_error": "In our tests on 74 crystals, 83 quadrupole couplings of various elements lay typically 10% from the measured ones, and within 25% four times in five, though small ones can be far off."}, "notes": ["The gradients are for atoms at rest. Vzz is the tensor's principal value of largest size. A coupling is the size of eQVzz/h, for the isotope's tabulated quadrupole moment Q (Stone, IAEA, INDC(NDS)-0833, 2021).", "Spin–orbit coupling is left out, which can move the gradients at and beside In. In our tests it moved some heavy elements' by next to nothing, and Bi's in Bi₂Se₃ by over half."], "caution": "Some of these results are doubtful; see the notes after them.", "structure": {"cell": {"a": 7.817, "c": 18.498}, "sites": [["La", "18f", 0.0037, 0.4324, 0.7497], ["Ru", "3a", 0, 0, 0], ["Rh", "3b", 0, 0, 0.5], ["In", "6c", 0, 0, 0.2507]], "relaxed_in": "r²SCAN", "starting_structure": "a calculated one from the Alexandria database"}, "values": {"sites": {"La": {"Vzz_1e21_V_per_m2": 7.78, "asymmetry": 0.37, "isotope": "139La", "quadrupole_coupling_size_MHz": 38.7, "highest_NQR_line_MHz": 8.18}, "Ru": {"Vzz_1e21_V_per_m2": 0.92, "asymmetry": 0.0, "isotope": "101Ru", "quadrupole_coupling_size_MHz": 10.2, "highest_NQR_line_MHz": 3.07}, "Rh": {"Vzz_1e21_V_per_m2": 0.91, "asymmetry": 0.0}, "In": {"Vzz_1e21_V_per_m2": -2.44, "asymmetry": 0.0, "Vzz_axis": "along c", "isotope": "115In", "quadrupole_coupling_size_MHz": 45.5, "highest_NQR_line_MHz": 7.59}}}, "ground_state": {"method": "r²SCAN", "program": "dft", "energy_above_hull_meV_per_atom": 58, "magnetic_order": "none"}, "notes_on_the_results": {"notes": ["By Löwdin's projections, In's p orbital along the axis of Vzz holds 0.90 electrons, and the two across it 0.84 each on average. These counts move charge from anions to cations, so they compare only between sites with like neighbours, and to about 0.03 electron. In our tests an imbalance of under 0.2 electron followed the gradient poorly.", "At La, Ru and Rh, a coarser mesh of k-points may change the gradient by up to a quarter, or by 0.04 × 10²¹ V/m² where it is small.", "The remaining notes are on the crystal's structure and ground state.", "The crystal's relaxation began in space group P-1 with 10 atoms in the primitive cell, and ended within 0.03 Å of the higher symmetry of space group R-3."]}, "run_times": {"this_property": ["r²SCAN single point with electric field gradients, 2 runs (10 atoms): 15 s (640 k-points) and 33 s (11×11×11 k-mesh) on 16 vCPUs (AMD EPYC).", "r²SCAN single point (10 atoms, 324 k-points): 13 s on 16 vCPUs (AMD EPYC).", "Together these used 16 vCPU-minutes."]}}